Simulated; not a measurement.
{"formula": "Y2ZnPdO6", "space_group": "P2_1/c", "property": "effective masses", "method": {"name": "r²SCAN without spin–orbit coupling or phonons, as the bare bands' conductivity masses, averaged over each edge's carriers at 300 K", "program": "The DFT code and BoltzTraP2 26.3.1", "known_error": "We have no test on the edges of a gap that may lie between d levels, whose masses depend strongly on the functional."}, "notes": ["A carrier's mass is the harmonic mean over directions.", "The distance to the next band is the least at one k-point, among the states within 0.1 eV of the edge.", "Coordinates of k are in the reciprocal axes of the conventional cell.", "The remaining notes are on the crystal's structure and ground state.", "The gap of an oxide of Zn, Cd, In or tetravalent Sn in r²SCAN is often half the real one."], "caution": "Some of these results are doubtful; see the notes after them.", "structure": {"cell": {"a": 5.298, "b": 5.687, "c": 9.269, "beta": 124.82}, "sites": [["Y", "4e", 0.2715, 0.0766, 0.749], ["Zn", "2a", 0, 0, 0], ["Pd", "2d", 0.5, 0, 0.5], ["O", "4e", 0.1323, 0.0454, 0.2529], ["O", "4e", 0.249, 0.6895, 0.0583], ["O", "4e", 0.3796, 0.1988, 0.0614]], "relaxed_in": "r²SCAN", "starting_structure": "a calculated one from the Alexandria database"}, "values": {"electron_mass_mₑ": 2.3, "electron_masses_by_direction_mₑ": {"along b": 1.7, "at 5° from the normal to the ab plane": 2.3, "at 5° from a": 3.8}, "electron_density_of_states_mass_mₑ": 4.0, "effective_density_of_conduction_states_at_300_K_per_cm3": 2e+20, "conduction_bottom_at": "zone-boundary point k = (0.5, 0.5, −0.5)", "distance_to_the_next_conduction_band_eV": 0.0, "hole_mass_mₑ": 2.5, "hole_masses_by_direction_mₑ": {"at 22° from the normal to the bc plane": 2.1, "along b": 2.3, "at 3° from [10−1]": 3.3}, "hole_density_of_states_mass_mₑ": 3.3, "effective_density_of_valence_states_at_300_K_per_cm3": 1.5e+20, "valence_top_at": "Γ", "distance_to_the_next_valence_band_eV": 0.0}, "ground_state": {"method": "r²SCAN", "program": "dft", "energy_above_hull_meV_per_atom": 24, "magnetic_order": "none"}, "notes_on_the_results": {"notes": ["Two bands meet at the conduction bottom, to within 5 meV.", "The gap of these bands, 1.82 eV, is well under HSE06's with spin–orbit coupling, 3.10, so their edges may be other states than the real ones, or have other shapes."]}, "run_times": {"this_property": ["r²SCAN single point with band energies, 5 runs (20 atoms, 48 k-points): from 10 s (bands at 74 k-points) to 33 s (bands at 291 k-points) on 16 vCPUs (AMD EPYC), summing to 1.7 min.", "BoltzTraP2, band interpolation and Boltzmann transport (20 atoms, 8 bands, 437 irreducible k-points): 9 s on 4 vCPUs (AMD EPYC).", "Together these used 28 vCPU-minutes."]}}